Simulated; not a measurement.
{"formula": "Mn2Cu4InSn", "space_group": "R-3m", "property": "magnetocrystalline anisotropy and orbital moments", "method": {"name": "r²SCAN with spin–orbit coupling, in the projected form, by second variation, summed by tetrahedra", "program": "dft", "known_error": "On 20 ferromagnetic metals in our tests, given their measured structures and orders, it had the measured easy direction for 16 and the anisotropy constant within a factor of two for 10, but another order can reverse its sign. r²SCAN has no unique form for spins that can tilt. On 60 random magnets with small cells, in the DFT code but with smearing, older PAW data and coarser k-meshes, the spin–orbit part in its multicollinear form, which we trust less, differed from the projected form's by a median of 21%, and had the other sign for 6. In the projected form, second variation came within 10% of self-consistent runs for 56 of the 58 of those that had both."}, "notes": ["The anisotropy is for 0 K, and includes the dipolar energy. We haven't tested the orbital moments against measurements.", "An element's sites are numbered as they come in the structure.", "The remaining notes are on the crystal's structure and ground state.", "r²SCAN can give a metal moments that are too large, or that the real one lacks, and can choose the wrong order."], "caution": "Some of these results are doubtful; see the notes after them.", "structure": {"cell": {"a": 4.37, "c": 21.43}, "sites": [["Mn", "6c", 0, 0, 0.2509], ["Cu", "6c", 0, 0, 0.1248], ["Cu", "6c", 0, 0, 0.3749], ["In", "3a", 0, 0, 0], ["Sn", "3b", 0, 0, 0.5]], "relaxed_in": "r²SCAN", "starting_structure": "a calculated one from the Alexandria database"}, "values": {"anisotropy_constant_MJ_per_m3": 0.011, "anisotropy_energy_meV_per_magnetic_atom": 0.0042, "easy_axis": "c", "direction_is_clear_of_the_k_point_error": false, "spin_magnetisation_T": 0.8, "orbital_moments_μB": {"spins along c": {"Mn": 0.012, "Cu1": 0.003, "Cu2": 0.004}, "spins along a": {"Mn": 0.012, "Cu1": 0.003, "Cu2": 0.004}}}, "ground_state": {"method": "r²SCAN", "program": "dft", "energy_above_hull_meV_per_atom": 43, "magnetic_order": "ferromagnetic"}, "notes_on_the_results": {"notes": ["Spin–orbit coupling is added to the collinear state by second variation. In r²SCAN the spin moments within atomic spheres are Mn 3.96, In −0.04 μB.", "The easy axis comes out as c. Spins at right angles to it, along a, cost 0.0042 meV per magnetic atom more, so K = 0.0113 MJ/m³, to within about 0.0094 from the k-points and how they are summed. K is too near its error, so which direction is easier isn't settled.", "In meV per magnetic atom, the energy along a less that along c is made of +0.0080 from spin–orbit coupling in second variation with smearing, −0.0039 from removing the smearing and +0.0001 from the dipolar fields between the atoms (without a sample's shape). Half the change in each element's spin–orbit energy is Mn +0.0061, Cu −0.0027, In +0.0020, Sn +0.0025. That splits what two elements cause together equally between them, and would add up to the first part if second order were exact.", "Orbital moments are means over a site's atoms, projected on orthogonalised (Löwdin) atomic orbitals, in second variation, and positive where parallel to the atom's spin.", "The anisotropy field 2|K|/M would be 0.0356 T and the hardness 0.15, but no field, magnetic hardness or energy product is given as a value, since K's sign isn't settled.", "The dipolar part is summed over the spin density of the run without spin–orbit coupling. It leaves out each atom's field on itself, taking an atom to be all the points that lie nearest to it. With touching spheres as the atoms, it would be +0.0002 meV per magnetic atom, in place of +0.0001.", "In its projected form, r²SCAN sees the spin density only along the direction that is being tested, so a tilt of the spins away from that direction has no exchange field.", "The finest k-mesh has 3,136 points. The directions' energies are summed on it by tetrahedra, which have no smearing but converge more slowly with the k-mesh. The density, the spin and orbital moments and the elements' shares have a Gaussian smearing of 0.1 eV. The PAW data and the cutoff, of 528 eV, are the defaults of the DFT code."]}, "run_times": {"this_property": ["r²SCAN single point (8 atoms, 392 k-points, spin-polarised): 16 s on 4 vCPUs (Intel Xeon).", "NumPy and SciPy, dipolar sum over the spin density: 3 s on 4 vCPUs (Intel Xeon).", "r²SCAN single point with force-theorem magnetic anisotropy, continued from the converged state, 2 runs (8 atoms, 392 k-points, spin-polarised): 65 s and 3.3 min (3,136-point k-mesh for the non-self-consistent bands) on 4 vCPUs (Intel Xeon).", "Together these used 19 vCPU-minutes."]}}